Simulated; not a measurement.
{"formula": "Li2Ga2GeS6", "space_group": "Fdd2", "property": "second-order optical susceptibility", "method": {"name": "r²SCAN perturbation theory to third order, for the electrons at low frequency with the ions held", "program": "The DFT code, with our own scripts for the figures over directions", "known_error": "In our tests on 17 crystals with gaps over 1.5 eV in r²SCAN, a main entry was typically 15% from the one measured with infrared light and at worst 3 times it, in NaNO₂, and small entries were far rougher."}, "notes": ["The response has local fields but no excitons, and keeps r²SCAN's own gap, which is about 3.1 eV on its k-mesh, though a mesh can miss the band edges.", "d is half of χ⁽²⁾, in Voigt's notation with x, y and z along a, b and c. Symmetry, and Kleinman's at low frequency, gives the entries that aren't listed, and all change sign in the inverted crystal.", "A powder's d is Kurtz and Perry's root mean square over orientations, which ignores phase matching. The largest d is a size, without its sign.", "The remaining notes are on the crystal's structure and ground state.", "The gap in r²SCAN is typically 20 to 30% too narrow, by our tests."], "structure": {"cell": {"a": 12.245, "b": 22.861, "c": 6.861}, "sites": [["Li", "16b", 0.0824, 0.2035, 0], ["Ga", "16b", 0.1108, 0.1161, 0.5563], ["Ge", "8a", 0, 0, 0.2645], ["S", "16b", 0.0574, 0.427, 0.5796], ["S", "16b", 0.067, 0.3685, 0.1062], ["S", "16b", 0.1022, 0.2735, 0.692]], "relaxed_in": "r²SCAN", "starting_structure": "a calculated one from the Materials Project"}, "values": {"powder_d_pm_per_V": 6.12, "largest_d_with_pump_and_harmonic_polarised_alike_pm_per_V": 10.4, "light_polarised_for_that_d": "at θ = 56° from z and φ = 0° from x", "d_pm_per_V": {"d31": 9.34, "d32": -3.77, "d33": -2.19}, "refractive_indices_for_light_polarised": {"along a": 2.175, "along b": 2.182, "along c": 2.11}, "miller_ratio_pm_per_V": 0.126}, "ground_state": {"method": "r²SCAN", "program": "dft", "energy_above_hull_meV_per_atom": 33, "magnetic_order": "none"}, "notes_on_the_results": {"notes": ["Miller's ratio is the powder's d over the cube of the mean linear susceptibility. The run bounds its own numerical error at 0.05 pm/V in an entry of d."]}, "run_times": {"this_property": ["r²SCAN DFPT Raman tensors and χ⁽²⁾ with their ground state (22 atoms, 9 k-points, 4×4×4 k-mesh for the density and further k-points of its own for the field's response): 4.2 min on 16 vCPUs (AMD EPYC)."]}}